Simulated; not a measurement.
{"formula": "SrLaScO4", "space_group": "Cmc2_1", "property": "phonon spectrum", "method": {"name": "harmonic phonons by finite displacements in r²SCAN", "program": "Our DFT code for the forces and phonopy 4.13 for the interpolation, with our own scripts for the force constants and sums", "known_error": "In our tests of r²SCAN, 11 of 136 crystals with a measured structure had an imaginary mode, and in 7 crystals whose lowest mode was at 20i to 73i cm⁻¹, VASP's lay within 9 cm⁻¹ of it."}, "notes": ["The force constants are from frozen waves at 6 distinct wavevectors, on a superlattice that is at least 11 Å across.", "The LO–TO splitting is from Born charges and ε∞ found by perturbation theory in our DFT code with r²SCAN.", "The zone's boundary is listed only where a wave doubles the cell.", "The dispersion's lines are in the reciprocal axes of the conventional cell, and run from Γ up to the wave that doubles the primitive cell. A point with * is interpolated, which is least sure for the lowest branches, and can make a real mode imaginary. At ζ = 0 the longitudinal modes have their shift for that direction.", "A negative frequency is an imaginary one.", "Wavevectors q are in the reciprocal axes of the conventional cell. After ≡ comes the shortest equivalent one.", "The remaining notes are on the crystal's structure and ground state.", "The gap in r²SCAN is typically 20 to 30% too narrow, by our tests."], "caution": "Some of these results are doubtful; see the notes after them.", "values": {"has_imaginary_modes": true, "most_imaginary_frequency_cm-1": -126, "most_imaginary_at": "q = (1, 0, 0) ≡ (0, 1, 0)", "highest_frequency_cm-1": 739, "optical_frequencies_at_gamma_cm-1": [-117, -85, 68, 104, 110, 119, 125, 126, 143, 154, 158, 175, 177, 193, 193, 206, 219, 233, 255, 258, 266, 278, 303, 308, 319, 322, 342, 351, 391, 420, 422, 433, 494, 507, 535, 550, 557, 571, 739], "frequencies_at_zone_boundary_cm-1": {"q = (1, 0, 0) ≡ (0, 1, 0)": [-126, -84, 70, 76, 82, 90, 118, 120, 122, 122, 131, 141, 147, 154, 158, 177, 183, 188, 224, 227, 236, 258, 264, 275, 282, 304, 309, 323, 329, 362, 374, 416, 424, 432, 457, 472, 550, 557, 557, 571, 618, 739], "q = (1, 0, 1/2) ≡ (0, 1, 1/2)": [-111, -111, 60, 60, 86, 86, 106, 106, 106, 106, 139, 139, 160, 160, 164, 164, 202, 202, 229, 229, 252, 252, 279, 279, 298, 298, 321, 321, 363, 363, 366, 366, 418, 418, 492, 492, 525, 525, 554, 554, 715, 715], "q = (0, 0, 1/2)": [-101, -101, 78, 78, 84, 84, 88, 88, 108, 108, 120, 120, 157, 157, 175, 175, 196, 196, 209, 209, 270, 270, 295, 295, 313, 313, 322, 322, 335, 335, 358, 358, 433, 433, 483, 483, 528, 528, 554, 554, 719, 719], "q = (1/2, 1/2, 0)": [-35, 35, 64, 77, 83, 93, 110, 111, 122, 132, 135, 138, 156, 157, 197, 204, 213, 220, 224, 226, 245, 246, 278, 288, 311, 312, 321, 327, 348, 367, 368, 374, 394, 399, 454, 498, 501, 526, 564, 564, 708, 712], "q = (1/2, 1/2, 1/2)": [19, 19, 70, 70, 88, 88, 102, 102, 117, 117, 139, 139, 161, 161, 187, 187, 201, 201, 253, 253, 264, 264, 277, 277, 284, 284, 303, 303, 344, 344, 383, 383, 418, 418, 498, 498, 527, 527, 553, 553, 693, 693]}, "dispersion_cm-1": {"(ζ, 0, 0)": {"ζ = 0": [-85, -59, 0, 0, 0, 68, 110, 119, 125, 126, 135, 143, 154, 158, 177, 193, 193, 206, 211, 229, 233, 255, 258, 266, 278, 308, 319, 322, 342, 351, 391, 409, 420, 422, 433, 494, 507, 535, 557, 571, 662, 739], "ζ = 1/2*": [-16, 17, 63, 77, 84, 88, 105, 116, 118, 127, 143, 144, 155, 162, 190, 199, 206, 215, 235, 239, 248, 258, 267, 284, 310, 313, 320, 320, 351, 362, 374, 382, 394, 395, 455, 483, 511, 527, 564, 564, 710, 711], "ζ = 1": [-126, -84, 70, 76, 82, 90, 118, 120, 122, 122, 131, 141, 147, 154, 158, 177, 183, 188, 224, 227, 236, 258, 264, 275, 282, 304, 309, 323, 329, 362, 374, 416, 424, 432, 457, 472, 550, 557, 557, 571, 618, 739]}, "(0, ζ, 0)": {"ζ = 0": [-117, -85, 0, 0, 0, 68, 104, 110, 119, 125, 126, 144, 158, 160, 175, 177, 193, 206, 217, 219, 233, 255, 258, 278, 303, 308, 311, 321, 342, 351, 391, 407, 420, 425, 448, 507, 535, 550, 557, 571, 631, 739], "ζ = 1/2*": [-121, -85, 46, 47, 72, 83, 108, 108, 119, 122, 132, 139, 147, 156, 166, 180, 193, 204, 214, 226, 229, 257, 264, 274, 296, 303, 309, 322, 334, 361, 377, 415, 422, 433, 445, 491, 547, 549, 557, 571, 625, 739], "ζ = 1": [-126, -84, 70, 76, 82, 90, 118, 120, 122, 122, 131, 141, 147, 154, 158, 177, 183, 188, 224, 227, 236, 258, 264, 275, 282, 304, 309, 323, 329, 362, 374, 416, 424, 432, 457, 472, 550, 557, 557, 571, 618, 739]}, "(0, 0, ζ)": {"ζ = 0": [-117, -85, 0, 0, 0, 68, 104, 115, 119, 125, 126, 143, 154, 158, 175, 185, 193, 206, 217, 219, 233, 255, 258, 266, 288, 303, 319, 322, 342, 346, 387, 420, 422, 433, 466, 494, 507, 536, 550, 557, 687, 739], "ζ = 1/4*": [-112, -89, 50, 53, 71, 85, 104, 105, 107, 118, 122, 126, 159, 163, 166, 169, 194, 194, 219, 221, 249, 263, 270, 281, 296, 316, 316, 326, 333, 335, 384, 401, 412, 438, 471, 492, 516, 533, 551, 556, 698, 734], "ζ = 1/2": [-101, -101, 78, 78, 84, 84, 88, 88, 108, 108, 120, 120, 157, 157, 175, 175, 196, 196, 209, 209, 270, 270, 295, 295, 313, 313, 322, 322, 335, 335, 358, 358, 433, 433, 483, 483, 528, 528, 554, 554, 719, 719]}}, "density_of_states": {"bin_width_cm-1": 40, "percent_of_modes": [1, 5, 13, 10, 8, 8, 9, 8, 7, 6, 4, 2, 4, 7, 1, 0, 1, 3, 1], "percent_imaginary": 4.3}, "mean_frequency_cm-1": null, "zero_point_energy_meV_per_atom": null, "vibrational_entropy_J_per_K_mol_atoms": null, "isochoric_heat_capacity_J_per_K_mol_atoms": null}, "structure": {"cell": {"a": 5.686, "b": 12.434, "c": 5.841}, "sites": [["Sr", "4a", 0, 0.1052, 0], ["La", "4a", 0, 0.3916, 0.0285], ["Sc", "4a", 0, 0.2463, 0.5162], ["O", "4a", 0, 0.0832, 0.5735], ["O", "4a", 0, 0.4274, 0.4333], ["O", "8b", 0.2462, 0.2704, 0.7685]], "relaxed_in": "r²SCAN", "starting_structure": "a calculated one from the Materials Project"}, "ground_state": {"method": "r²SCAN", "program": "our DFT code", "energy_above_hull_meV_per_atom": 33, "magnetic_order": "none"}, "notes_on_the_results": {"notes": ["There are imaginary modes at 5 of the 6 wavevectors that were calculated. The lowest calculated mode is 126i cm⁻¹ at the zone-boundary point q = (1, 0, 0) ≡ (0, 1, 0). It has 75% of its kinetic energy on O and 24% on La, and moves the atoms mostly along a. O moves furthest. So the crystal would distort at 0 K, unless zero-point motion prevents it. Heat can make such a structure stable, which harmonic phonons can't show.", "The optical frequencies at Γ are without the shift of the longitudinal modes, which takes none above the highest.", "The sums over the modes don't count as values, since they need every mode to be real. With every imaginary mode, which is 4.3% of all, taken as a real one of the same size, the sums over the zone give a mean frequency of 282 cm⁻¹, a zero-point energy of 52.4 meV per atom, and at 298 K an entropy of 25.1 and a heat capacity of 20.8 J/(K·mol of atoms). The lowest gap in the spectrum runs from 571 to 618 cm⁻¹."]}, "run_times": {"this_property": ["Our DFT code, r²SCAN single point, 108 runs: from 17 s (14 atoms, 48 k-points) to 77 s (28 atoms, 24 k-points) on 4 vCPUs, summing to 65 min.", "Our DFT code, r²SCAN DFPT permittivity and Born charges with their ground state (14 atoms, 48 k-points, further k-points of its own for the field's response): 64 s on 4 vCPUs (Intel Xeon Platinum 8175M).", "phonopy, phonon spectrum and thermal properties from given force constants (14 atoms): 4 s on 4 vCPUs (AMD EPYC).", "phonopy, phonon density of states from given force constants (14 atoms): 3 s on 4 vCPUs (AMD EPYC).", "phonopy, phonon dispersion from given force constants (14 atoms): 2 s on 4 vCPUs (AMD EPYC).", "Together these used 4.4 vCPU-hours."]}}